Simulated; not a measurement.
{"material": "Tl(0001) on MgGa₂O₄(001) (spinel structure)", "family": "metal films on oxides and halides", "design": {"metal": "Tl(0001)", "substrate": "MgGa2O4(001)"}, "interface": "Tl(0001) on MgGa₂O₄(001) (spinel structure)", "metal_structure": "hcp", "model": "A clean film on a clean face, at 0 K. It is strained to a common cell with at least six of its atoms to a layer, and never to a smaller one or a multiple of that, even where the two lattices match, so it usually meets the face at many different sites. The work of adhesion is the work to part them, or twice the metal's surface energy if that is less. The contact angle follows from it by the Young–Dupré equation.", "method": "r²SCAN+rVV10 with PAW at 450 eV, in the DFT code. The learned potential PET-MAD searched for the face's reconstruction and the film's placing, and DFT relaxed the lowest that it found, with the ceramic's lower half held and the film's outer layers rigid. There is no dipole correction. Each material's crystal and surface energy, and an insulator's band edges, were calculated once beforehand, and aren't among this design's timed runs.", "check_against_measurements": {"summary": "The work of adhesion was compared with published wetting, mostly read at second hand (Harding 1970, Ogino 1973, Li 1992, Gladkikh 2015, and others). Nearly all is of liquid drops, whose works were divided by 0.78, the median ratio of the liquids' measured tensions to the calculated surface energies. On 46 pairs, changes were 0.73 J/m² off, against 0.84 for predicting none, but changes of substrate alone were no better than predicting none, and Fe, Co and Ni on silica came out about 1 J/m² too low. So the least change is supported only for a change of metal. A single contact angle, fitted to all pairs, does better, at 0.60. Pairs that reacted in the laboratory were left out, though some are allowed here, such as Ti on MgO. The angle was not scored, and the height and the barrier are unchecked. Three pairs that were found later, on Y₂O₃ and BaTiO₃, were missed by 0.4 to 0.6 J/m², and leave those figures nearly as they are. Only 16 of the listed crystals were compared, so the rest are unchecked, as are films of Sb, Bi and compounds.", "properties": {"work of adhesion": {"bar": "missed, with an error in a change of 0.73 J/m² where at most 0.45 was allowed, and 73% of signs right where 80% were needed", "least_change_taken_as_resolved": "0.8 J/m²"}}, "failed": {"a work of adhesion's change between two substrates": "an error in a change of 0.68 J/m², against a bar of 0.45 and 0.60 for predicting no change"}}, "known_limit": "The work to part is the strained film's, while the metal's surface energy is the unstrained one. The contact angle, the cap on the work of adhesion and any interface energy therefore mix the two, and may be biased where the strain changes the film's area by over 5%, as it does in this cell. The size of that bias wasn't calculated.", "warnings": ["This face is polar, so half of its outermost plane was moved to the slab's other side. A real one may be compensated otherwise.", "To fit the cell, the film is strained by over 7% in one direction, far more than a thick film would hold. The work to part is that strained film's, while the metal's surface energy, which sets the contact angle and caps the work of adhesion, is the unstrained one."], "work_of_adhesion_J_per_m2": 0.51, "work_to_part_J_per_m2": 0.51, "work_to_part_before_sides_relax_J_per_m2": 0.53, "work_to_part_by_PET_MAD_J_per_m2": 0.33, "given_back_as_sides_relax_J_per_m2": {"film": 0.01, "ceramic": 0.01}, "contact_angle_degrees": 85, "metal_surface_energy_J_per_m2": 0.47, "ceramic_surface_energy_mean_of_both_faces_J_per_m2": 1.37, "first_layer_above_highest_ceramic_atom_angstrom": 2.94, "first_layer_to_nearest_ceramic_atom": {"Tl–Mg": {"least_angstrom": 3.55, "mean_angstrom": 3.98, "film_atoms": 14, "film_atoms_near_the_least": 7, "near_means_within_angstrom": 0.35}, "Tl–O": {"least_angstrom": 2.88, "mean_angstrom": 3.16, "film_atoms": 14, "film_atoms_near_the_least": 9, "near_means_within_angstrom": 0.35}, "Tl–Ga": {"least_angstrom": 3.54, "mean_angstrom": 3.83, "film_atoms": 14, "film_atoms_near_the_least": 10, "near_means_within_angstrom": 0.35}}, "in_the_top_angstrom_of_a_cell_of_the_bare_face": "8 O, 3 Mg and 4 Ga", "area_angstrom2": 138.4, "film_principal_strains": [0.0407, -0.0987], "angle_as_laid_between_film_shortest_in_plane_bond_and_face_shortest_repeat_degrees": 9.5, "k_mesh": [3, 2, 1], "electron_barrier_with_HSE06_edges_eV": 1.06, "ceramic_HSE06_gap_on_its_mesh_eV": 5.2, "barrier_range_over_the_middle_atoms_eV": 0.36, "barrier_definition": "The bulk's HSE06 conduction edge, lined up on the electrostatic potential at the slab's middle atoms, less the slab's r²SCAN+rVV10 Fermi level. The range is the span of those atoms' line-ups. That span is between single sites of a thin, relaxed slab, and isn't the mean's error. In 173 test designs the innermost atoms alone moved the mean by at most about 0.25 eV.", "bulk_HSE06_and_r2SCAN_edges_seconds_on_16_CPUs": 27, "structure_relaxed_by_PET_MAD": {"cell_angstrom": [[5.883, 5.883, 0.0], [-11.766, 11.766, 0.0], [0.0, 0.0, 29.165]], "elements": ["Mg", "Mg", "O", "O", "O", "O", "O", "O", "O", "O", "Ga", "Ga", "Ga", "Ga", "Ga", "Ga", "Ga", "Ga", "O", "O", "O", "O", "O", "O", "O", "O", "Mg", "Mg", "Mg", "Mg", "O", "O", "O", "O", "O", "O", "O", "O", "Ga", "Ga", "Ga", "Ga", "Ga", "Ga", "Ga", "Ga", "O", "O", "O", "O", "O", "O", "O", "O", "Mg", "Mg", "Mg", "Mg", "O", "O", "O", "O", "O", "O", "O", "O", "Ga", "Ga", "Ga", "Ga", "Ga", "Ga", "Ga", "Ga", "O", "O", "O", "O", "O", "O", "O", "O", "Mg", "Mg", "Mg", "Mg", "O", "O", "O", "O", "O", "O", "O", "O", "Ga", "Ga", "Ga", "Ga", "Ga", "Ga", "Ga", "Ga", "O", "O", "O", "O", "O", "O", "O", "O", "Mg", "Mg", "Tl", "Tl", "Tl", "Tl", "Tl", "Tl", "Tl", "Tl", "Tl", "Tl", "Tl", "Tl", "Tl", "Tl", "Tl", "Tl", "Tl", "Tl", "Tl", "Tl", "Tl", "Tl", "Tl", "Tl", "Tl", "Tl", "Tl", "Tl", "Tl", "Tl", "Tl", "Tl", "Tl", "Tl", "Tl", "Tl", "Tl", "Tl", "Tl", "Tl", "Tl", "Tl", "Tl", "Tl", "Tl", "Tl", "Tl", "Tl", "Tl", "Tl", "Tl", "Tl", "Tl", "Tl", "Tl", "Tl"], "positions_angstrom": [[-1.439, 1.466, 5.757], [-7.322, 7.349, 5.757], [0.004, 5.614, 5.52], [-5.879, 11.498, 5.52], [-0.006, 11.727, 5.5], [-5.889, 17.61, 5.5], [0.004, 2.979, 5.5], [-5.88, 8.862, 5.5], [-0.006, 9.092, 5.522], [-5.889, 14.975, 5.522], [-7.309, 16.177, 5.784], [-1.426, 10.294, 5.784], [-1.409, 4.402, 5.764], [-7.292, 10.286, 5.764], [1.422, 4.412, 5.784], [-4.461, 10.296, 5.784], [1.407, 10.305, 5.764], [-4.476, 16.188, 5.764], [3.06, 5.731, 5.735], [-2.824, 11.614, 5.735], [-3.066, 5.73, 5.709], [-8.949, 11.613, 5.709], [2.822, 3.096, 5.731], [-3.061, 8.98, 5.731], [-2.819, 3.093, 5.712], [-8.702, 8.976, 5.712], [1.44, 1.476, 5.753], [-4.443, 7.359, 5.753], [-0.002, 7.354, 6.497], [-5.885, 13.237, 6.497], [1.621, 4.428, 7.716], [-4.262, 10.312, 7.716], [-4.273, 4.397, 7.688], [-10.156, 10.281, 7.688], [4.261, 4.395, 7.716], [-1.622, 10.278, 7.716], [-1.611, 4.428, 7.688], [-7.494, 10.312, 7.688], [-8.793, 14.712, 7.816], [-2.91, 8.828, 7.816], [2.905, 8.835, 7.774], [-2.978, 14.718, 7.774], [-2.906, 5.873, 7.773], [-8.789, 11.756, 7.773], [2.908, 5.879, 7.814], [-2.975, 11.763, 7.814], [-1.558, 7.348, 7.798], [-7.441, 13.232, 7.798], [4.197, 7.361, 7.781], [-1.686, 13.244, 7.781], [-4.199, 7.348, 7.779], [-10.082, 13.231, 7.779], [1.556, 7.36, 7.799], [-4.328, 13.243, 7.799], [-0.0, 10.296, 8.787], [-5.883, 16.179, 8.787], [-0.0, 4.412, 8.787], [-5.883, 10.296, 8.787], [-2.938, 8.611, 9.806], [-8.819, 14.489, 9.809], [2.936, 8.732, 9.783], [-2.948, 14.613, 9.781], [-2.936, 5.976, 9.783], [-8.819, 11.86, 9.782], [2.934, 6.102, 9.807], [-2.948, 11.981, 9.807], [-10.3, 13.205, 9.732], [-4.418, 7.323, 9.733], [1.458, 7.389, 9.774], [-4.423, 13.27, 9.776], [-1.462, 7.32, 9.777], [-7.342, 13.202, 9.774], [-1.468, 1.503, 9.732], [-7.35, 7.384, 9.73], [-0.017, 2.79, 9.887], [-5.903, 8.675, 9.887], [0.017, 8.689, 9.918], [-5.866, 14.566, 9.915], [0.017, 0.152, 9.885], [-5.865, 6.03, 9.888], [-0.018, 6.022, 9.914], [-5.902, 11.901, 9.919], [2.942, 5.855, 11.817], [-2.934, 11.747, 11.815], [-2.935, 4.412, 11.027], [-8.833, 10.295, 11.021], [-1.332, 7.47, 11.895], [-7.2, 13.348, 11.907], [-1.323, 1.359, 11.887], [-7.205, 7.245, 11.88], [1.32, 1.582, 11.89], [-4.563, 7.462, 11.878], [1.315, 7.243, 11.903], [-4.556, 13.119, 11.903], [-5.878, 17.609, 11.809], [0.018, 11.741, 11.813], [-0.002, 5.833, 11.832], [-5.892, 11.723, 11.836], [-0.006, 2.978, 11.809], [-5.906, 8.85, 11.81], [0.004, 8.863, 11.832], [-5.879, 14.757, 11.832], [1.424, 4.409, 12.084], [-4.474, 10.288, 12.095], [1.232, 10.299, 12.092], [-4.655, 16.184, 12.082], [-1.418, 10.301, 12.096], [-7.303, 16.18, 12.078], [-1.225, 4.406, 12.087], [-7.123, 10.29, 12.09], [-2.952, 8.846, 11.813], [2.941, 2.967, 11.819], [-0.676, 4.336, 15.134], [4.091, 7.249, 14.947], [2.715, 4.334, 15.199], [-2.636, 7.217, 14.948], [-4.025, 4.333, 14.851], [0.745, 7.24, 15.13], [-4.721, 10.18, 15.058], [-6.069, 7.266, 15.187], [-1.433, 10.207, 15.04], [-6.958, 13.161, 15.081], [-8.054, 10.171, 14.818], [-3.624, 13.199, 14.954], [-10.244, 13.125, 14.942], [-5.61, 16.086, 15.17], [1.368, 5.459, 18.1], [0.17, 2.487, 18.011], [4.743, 5.46, 18.067], [-0.693, 8.382, 18.023], [-1.997, 5.464, 18.056], [2.69, 8.386, 17.994], [-2.815, 11.346, 18.038], [-4.04, 8.375, 18.035], [0.556, 11.313, 18.039], [-4.88, 14.254, 18.045], [-6.174, 11.326, 18.011], [-7.422, 8.398, 18.047], [-8.25, 14.27, 18.068], [-9.518, 11.327, 18.0], [-0.479, 4.368, 20.907], [4.144, 7.309, 20.907], [2.883, 4.368, 20.907], [-2.58, 7.309, 20.907], [-3.841, 4.368, 20.907], [0.782, 7.309, 20.907], [-4.681, 10.251, 20.907], [-5.942, 7.309, 20.907], [-1.319, 10.251, 20.907], [-6.782, 13.192, 20.907], [-8.043, 10.251, 20.907], [-3.42, 13.192, 20.907], [-10.144, 13.192, 20.907], [-5.522, 16.134, 20.907], [1.062, 5.348, 23.665], [-0.199, 2.406, 23.665], [4.424, 5.348, 23.665], [-1.039, 8.29, 23.665], [-2.3, 5.348, 23.665], [2.323, 8.29, 23.665], [-3.14, 11.231, 23.665], [-4.401, 8.29, 23.665], [0.221, 11.231, 23.665], [-5.242, 14.173, 23.665], [-6.502, 11.231, 23.665], [-7.763, 8.29, 23.665], [-8.603, 14.173, 23.665], [-9.864, 11.231, 23.665]]}, "structure_relaxed_by_DFT": {"cell_angstrom": [[5.883, 5.883, 0.0], [-11.766, 11.766, 0.0], [0.0, 0.0, 29.165]], "elements": ["Mg", "Mg", "O", "O", "O", "O", "O", "O", "O", "O", "Ga", "Ga", "Ga", "Ga", "Ga", "Ga", "Ga", "Ga", "O", "O", "O", "O", "O", "O", "O", "O", "Mg", "Mg", "Mg", "Mg", "O", "O", "O", "O", "O", "O", "O", "O", "Ga", "Ga", "Ga", "Ga", "Ga", "Ga", "Ga", "Ga", "O", "O", "O", "O", "O", "O", "O", "O", "Mg", "Mg", "Mg", "Mg", "O", "O", "O", "O", "O", "O", "O", "O", "Ga", "Ga", "Ga", "Ga", "Ga", "Ga", "Ga", "Ga", "O", "O", "O", "O", "O", "O", "O", "O", "Mg", "Mg", "Mg", "Mg", "O", "O", "O", "O", "O", "O", "O", "O", "Ga", "Ga", "Ga", "Ga", "Ga", "Ga", "Ga", "Ga", "O", "O", "O", "O", "O", "O", "O", "O", "Mg", "Mg", "Tl", "Tl", "Tl", "Tl", "Tl", "Tl", "Tl", "Tl", "Tl", "Tl", "Tl", "Tl", "Tl", "Tl", "Tl", "Tl", "Tl", "Tl", "Tl", "Tl", "Tl", "Tl", "Tl", "Tl", "Tl", "Tl", "Tl", "Tl", "Tl", "Tl", "Tl", "Tl", "Tl", "Tl", "Tl", "Tl", "Tl", "Tl", "Tl", "Tl", "Tl", "Tl", "Tl", "Tl", "Tl", "Tl", "Tl", "Tl", "Tl", "Tl", "Tl", "Tl", "Tl", "Tl", "Tl", "Tl"], "positions_angstrom": [[-1.439, 1.466, 5.757], [-7.322, 7.349, 5.757], [0.004, 5.614, 5.52], [-5.879, 11.498, 5.52], [-0.006, 11.727, 5.5], [-5.889, 17.61, 5.5], [0.004, 2.979, 5.5], [-5.88, 8.862, 5.5], [-0.006, 9.092, 5.522], [-5.889, 14.975, 5.522], [-7.309, 16.177, 5.784], [-1.426, 10.294, 5.784], [-1.409, 4.402, 5.764], [-7.292, 10.286, 5.764], [1.422, 4.412, 5.784], [-4.461, 10.296, 5.784], [1.407, 10.305, 5.764], [-4.476, 16.188, 5.764], [3.06, 5.731, 5.735], [-2.824, 11.614, 5.735], [-3.066, 5.73, 5.709], [-8.949, 11.613, 5.709], [2.822, 3.096, 5.731], [-3.061, 8.98, 5.731], [-2.819, 3.093, 5.712], [-8.702, 8.976, 5.712], [1.44, 1.476, 5.753], [-4.443, 7.359, 5.753], [-0.002, 7.354, 6.497], [-5.885, 13.237, 6.497], [1.621, 4.428, 7.716], [-4.262, 10.312, 7.716], [-4.273, 4.397, 7.688], [-10.156, 10.281, 7.688], [4.261, 4.395, 7.716], [-1.622, 10.278, 7.716], [-1.611, 4.428, 7.688], [-7.494, 10.312, 7.688], [-8.793, 14.712, 7.816], [-2.91, 8.828, 7.816], [2.905, 8.835, 7.774], [-2.978, 14.718, 7.774], [-2.906, 5.873, 7.773], [-8.789, 11.756, 7.773], [2.908, 5.879, 7.814], [-2.975, 11.763, 7.814], [-1.558, 7.348, 7.798], [-7.441, 13.232, 7.798], [4.197, 7.361, 7.781], [-1.686, 13.244, 7.781], [-4.199, 7.348, 7.779], [-10.082, 13.231, 7.779], [1.556, 7.36, 7.799], [-4.328, 13.243, 7.799], [0.0, 10.296, 8.787], [-5.883, 16.179, 8.787], [0.0, 4.412, 8.787], [-5.883, 10.296, 8.787], [-2.937, 8.613, 9.788], [-8.82, 14.494, 9.789], [2.934, 8.738, 9.759], [-2.95, 14.62, 9.758], [-2.936, 5.969, 9.758], [-8.819, 11.854, 9.757], [2.934, 6.095, 9.787], [-2.95, 11.976, 9.789], [-10.302, 13.204, 9.749], [-4.42, 7.322, 9.752], [1.457, 7.386, 9.791], [-4.426, 13.27, 9.792], [-1.46, 7.318, 9.794], [-7.342, 13.204, 9.791], [-1.467, 1.502, 9.751], [-7.349, 7.384, 9.752], [-0.017, 2.793, 9.861], [-5.903, 8.679, 9.865], [0.015, 8.691, 9.893], [-5.869, 14.57, 9.893], [0.016, 0.148, 9.862], [-5.867, 6.027, 9.866], [-0.018, 6.018, 9.895], [-5.902, 11.9, 9.895], [2.942, 5.855, 11.815], [-2.938, 11.748, 11.818], [-2.937, 4.412, 11.027], [-8.832, 10.296, 11.02], [-1.329, 7.462, 11.852], [-7.209, 13.342, 11.856], [-1.324, 1.363, 11.836], [-7.21, 7.25, 11.828], [1.324, 1.578, 11.84], [-4.559, 7.457, 11.828], [1.325, 7.249, 11.85], [-4.558, 13.127, 11.855], [-5.88, 17.602, 11.801], [0.014, 11.733, 11.809], [-0.004, 5.83, 11.833], [-5.891, 11.717, 11.826], [-0.004, 2.985, 11.798], [-5.901, 8.856, 11.807], [0.004, 8.87, 11.824], [-5.879, 14.76, 11.83], [1.42, 4.408, 12.038], [-4.47, 10.29, 12.053], [1.23, 10.3, 12.045], [-4.654, 16.185, 12.033], [-1.419, 10.3, 12.055], [-7.303, 16.181, 12.034], [-1.228, 4.403, 12.04], [-7.12, 10.288, 12.043], [-2.95, 8.846, 11.815], [2.941, 2.967, 11.816], [-0.623, 4.325, 15.078], [4.089, 7.252, 14.919], [2.743, 4.314, 15.156], [-2.647, 7.195, 14.945], [-3.982, 4.306, 14.841], [0.725, 7.233, 15.02], [-4.727, 10.181, 15.04], [-6.05, 7.256, 15.052], [-1.422, 10.183, 15.036], [-6.902, 13.137, 14.999], [-8.083, 10.184, 14.784], [-3.562, 13.187, 15.008], [-10.218, 13.099, 14.891], [-5.631, 16.074, 15.114], [1.341, 5.404, 18.002], [0.155, 2.422, 17.915], [4.703, 5.415, 17.981], [-0.72, 8.32, 17.94], [-2.013, 5.391, 17.963], [2.656, 8.33, 17.869], [-2.834, 11.282, 17.966], [-4.072, 8.315, 17.936], [0.534, 11.257, 17.931], [-4.911, 14.203, 17.978], [-6.207, 11.264, 17.932], [-7.444, 8.343, 17.918], [-8.263, 14.2, 17.959], [-9.55, 11.26, 17.876], [-0.472, 4.41, 20.731], [4.151, 7.352, 20.731], [2.89, 4.41, 20.731], [-2.573, 7.352, 20.731], [-3.833, 4.41, 20.731], [0.789, 7.352, 20.731], [-4.674, 10.293, 20.731], [-5.934, 7.352, 20.731], [-1.312, 10.293, 20.731], [-6.775, 13.235, 20.731], [-8.036, 10.293, 20.731], [-3.413, 13.235, 20.731], [-10.137, 13.235, 20.731], [-5.514, 16.177, 20.731], [1.069, 5.391, 23.489], [-0.191, 2.449, 23.489], [4.431, 5.391, 23.489], [-1.032, 8.332, 23.489], [-2.292, 5.391, 23.489], [2.33, 8.332, 23.489], [-3.133, 11.274, 23.489], [-4.394, 8.332, 23.489], [0.229, 11.274, 23.489], [-5.234, 14.216, 23.489], [-6.495, 11.274, 23.489], [-7.755, 8.332, 23.489], [-8.596, 14.216, 23.489], [-9.856, 11.274, 23.489]]}, "run_times": ["search of a film's placings with PET-MAD (168 atoms): 91 s on 16 vCPUs (AMD EPYC).", "r²SCAN+rVV10 relaxation of a slab, 5 runs (56 to 168 atoms): 63 to 522 s each on 16 vCPUs (AMD EPYC, Intel Xeon).", "r²SCAN+rVV10 levels of a slab (168 atoms): 123 s on 16 vCPUs (AMD EPYC)."]}